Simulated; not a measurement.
{"formula": "NiIrZn", "space_group": "C2/m", "property": "Bader charges", "method": {"name": "r²SCAN, with Bader's analysis of the density", "program": "our DFT code", "known_error": "In our tests on over 100 crystals, our DFT code's and VASP's mean charges of an element differed by 0.01 e in the median, and by about 0.3 e at most, in perchlorates, where our DFT code's match a calculation with all the electrons."}, "notes": ["A Bader charge is not an oxidation state: in a salt it's usually smaller, and in an alloy it also counts how the atoms share the space.", "Our own script averages the atoms' charges, and gives any maximum of the density on a bond between two like atoms of a non-metal or metalloid to those atoms.", "Electrons between the atoms, as in an electride, count as an atom's unless the density has a maximum there.", "The values leave out spin–orbit coupling."], "structure": {"cell": {"a": 4.535, "b": 7.941, "c": 4.444, "beta": 108.39}, "sites": [["Ni", "2a", 0, 0, 0], ["Ni", "2d", 0, 0.5, 0.5], ["Ir", "4g", 0, 0.3369, 0], ["Zn", "4h", 0, 0.1629, 0.5]], "relaxed_in": "r²SCAN", "starting_structure": "a calculated one from the Alexandria database"}, "values": {"mean_charges_e": {"Ni": 0.07, "Ir": -0.53, "Zn": 0.47}, "mean_basin_volumes_Å3": {"Ni": 10.9, "Ir": 16.6, "Zn": 10.5}}, "ground_state": {"method": "r²SCAN", "program": "our DFT code", "energy_above_hull_meV_per_atom": 22, "magnetic_order": "none"}, "run_times": {"this_property": ["Our DFT code, r²SCAN single point with Bader charges (6 atoms, 1,344 k-points): 49 s on 4 vCPUs (AMD EPYC)."]}}